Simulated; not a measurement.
{"material": "ScB₂ on Cd₂SeTe(001)", "family": "metallic compounds on III–V and II–VI semiconductors", "design": {"semiconductor": "Cd2SeTe", "face": "(001)", "contact": "ScB2"}, "name": "ScB₂ on Cd₂SeTe(001)", "semiconductor": "Cd2SeTe", "semiconductor_face": "(001)", "contact": "ScB2", "contact_structure": "relaxed from COD 1510831", "contact_space_group": "P6/mmm", "spin": "none, so any magnetic order is left out", "terminating_element": null, "segregated_element": null, "method": "Periodic cells of alternating semiconductor and contact, each with two interfaces and its own orientation of the contact, which takes the strain. The learned potential PET-MAD chose each cell's endings and arrangement. Our DFT code then relaxed all but the semiconductor's middle in r²SCAN (PAW, 480 eV). A barrier joins r²SCAN's Fermi level to the bulk's HSE06 band edges through the electrostatic potential in that middle, with spin–orbit coupling in the valence edge. It and the interface energy are means of the cell's two interfaces. The interface energy is against the bulk semiconductor and the strained contact, whose strain energy is the learned potential's, at the chemical potentials given, which are in the middle of any range that is left free, and against the pure element for any added atoms. That with no reservoir has each cell at the potentials that favour it least, of those that the two crystals allow with the difference between the two mixed elements held as given. A relaxation has settled once its forces are under 0.12 eV/Å and the next step promises under 0.03 eV, or once they are under 0.35 eV/Å and two steps have gained under 0.03 eV.", "check_against_measurements": {"summary": "This method failed its comparison with measurements on such contacts. Against 47 published barriers of cleanly laid contacts on III–V crystals, nearly all pure metals and two on an antimony-covered face, it was 0.30 eV off (root mean square), and 0.19 eV too low on average. The difference between two contacts on one crystal was 0.22 eV off, which is worse than the 0.17 eV of predicting none, though the difference between two semiconductors under one metal did beat that. These compounds, the ordered alloys and interface energies are unchecked. So these values are this method's, and aren't known to be a real contact's.", "properties": {}}, "notes": ["with one cell, the barrier is that of the arrangement found, and another search could give a different one", "every interface is clean and at 0 K; the search lets the outer 3 to 4 Å of each crystal mix, which for a reactive metal can take up most or all of the contact, as that may be only 11 Å thick", "the search is short and can miss the lowest arrangement, and the barriers have no image lowering or band bending", "the k-mesh is shifted to leave out the zone's centre, so states at a band's very edge aren't sampled; a negative barrier means that the Fermi level lies in the band, and its size is rough", "VASP supplied the band edges' small steps from the k-mesh to the true extrema, and the spin–orbit shift", "the two mixed elements' chemical potentials differ as the energies of formation of CdSe and CdTe do, or as nearly as the contact allows", "Cd₂SeTe is an ordered crystal, which stands for the alloy with equal parts", "a parent compound's calculated gap is 0.2 to 0.4 eV too narrow, so this crystal's is probably narrower than the real alloy's", "the comparison with measurements above has no II–VI crystal; in a separate one, electron barriers on ZnS, ZnTe and CdTe were nearly 0.4 eV too low"], "caution": "Some of these results are doubtful; see the notes after them.", "electron_barrier_eV": 0.06, "hole_barrier_eV": 1.04, "hse06_band_gap_eV": 1.1, "interface_energy_J_per_m2": 0.43, "interface_energy_with_no_reservoir_J_per_m2": 2.09, "values_are": "means over the cells", "cells_without_a_result": 0, "barrier_standard_error_eV": 0.21, "barrier_standard_error_is": "from the difference between a cell's two interfaces", "chemical_potentials_against_the_elements_eV": {"Cd": -0.55, "Se": -0.95, "Te": -0.55, "Sc": -1.37, "B": -0.69}, "cells": [{"contact_face": "(0001)", "contact_strains_percent": [1.3, -2.5], "area_angstrom2": 101.3, "formula": "B96Cd40Sc60Se28Te20", "electron_barrier_eV": 0.06, "hole_barrier_eV": 1.04, "interface_energy_J_per_m2": 0.43, "rough_electron_barriers_at_the_semiconductors_upper_and_lower_faces_from_the_field_in_its_middle_eV": [-0.15, 0.27], "depth_of_the_deepest_atom_whose_bonding_differs_from_the_bulks_angstrom": 4.6, "k_mesh": [4, 2, 1], "largest_force_eV_per_angstrom": 0.104, "relaxation_settled": true, "thickest_mixed_layer_angstrom": 0.0, "contact_atoms": 156, "contact_atoms_over_3.6_angstrom_from_the_semiconductors": 132, "structure_from_the_learned_potential": {"lattice_angstrom": [[4.5, 4.501, 0.0], [-13.501, 9.002, 0.0], [-0.54, 2.904, 43.694]], "species": ["B", "B", "B", "B", "B", "B", "B", "B", "B", "B", "B", "B", "B", "B", "B", "B", "B", "B", "B", "B", "B", "B", "B", "B", "Sc", "Sc", "Sc", "Sc", "Sc", "Sc", "Sc", "Sc", "Sc", "Sc", "Sc", "Sc", "Se", "Se", "Se", "Se", "Se", "Se", "Cd", "Cd", "Cd", "Cd", "Cd", "Te", "Te", "Te", "Te", "Te", "Cd", "Cd", "Cd", "Cd", "Cd", "Se", "Se", "Se", "Se", "Se", "Cd", "Cd", "Cd", "Cd", "Cd", "Te", "Te", "Te", "Te", "Te", "Cd", "Cd", "Cd", "Cd", "Cd", "Se", "Se", "Se", "Se", "Se", "Cd", "Cd", "Cd", "Cd", "Cd", "Te", "Te", "Te", "Te", "Te", "Cd", "Cd", "Cd", "Cd", "Cd", "Se", "Se", "Se", "Se", "Se", "Cd", "Cd", "Cd", "Cd", "Cd", "Te", "Te", "Te", "Te", "Te", "Cd", "Cd", "Cd", "Cd", "Cd", "Se", "Se", "Se", "Se", "Se", "Se", "Se", "Sc", "Sc", "Sc", "Sc", "Sc", "Sc", "Sc", "Sc", "Sc", "Sc", "Sc", "Sc", "B", "B", "B", "B", "B", "B", "B", "B", "B", "B", "B", "B", "B", "B", "B", "B", "B", "B", "B", "B", "B", "B", "B", "B", "Sc", "Sc", "Sc", "Sc", "Sc", "Sc", "Sc", "Sc", "Sc", "Sc", "Sc", "Sc", "B", "B", "B", "B", "B", "B", "B", "B", "B", "B", "B", "B", "B", "B", "B", "B", "B", "B", "B", "B", "B", "B", "B", "B", "Sc", "Sc", "Sc", "Sc", "Sc", "Sc", "Sc", "Sc", "Sc", "Sc", "Sc", "Sc", "B", "B", "B", "B", "B", "B", "B", "B", "B", "B", "B", "B", "B", "B", "B", "B", "B", "B", "B", "B", "B", "B", "B", "B", "Sc", "Sc", "Sc", "Sc", "Sc", "Sc", "Sc", "Sc", "Sc", "Sc", "Sc", "Sc"], "cartesian_positions_angstrom": [[-8.528, 8.489, -17.93], [-5.004, 9.499, -17.931], [-9.269, 11.472, -17.914], [-1.763, 3.991, -17.904], [1.731, 4.994, -17.906], [-4.261, 6.515, -17.912], [-11.525, 9.233, -17.902], [-2.006, 8.754, -17.9], [-6.267, 10.742, -17.905], [-7.265, 7.248, -17.906], [-4.775, 4.746, -17.878], [-5.494, 7.758, -17.886], [-8.757, 13.24, -17.88], [-8.036, 10.23, -17.887], [-2.51, 7.016, -17.87], [-11.022, 10.97, -17.871], [-1.021, 0.991, -17.867], [1.232, 3.245, -17.861], [-3.511, 3.492, -17.862], [-1.264, 5.738, -17.86], [-7.748, 5.492, -17.87], [-10.283, 7.995, -17.868], [0.492, 6.234, -17.848], [-0.524, 2.751, -17.849], [-3.049, 5.263, -16.218], [3.013, 3.726, -16.225], [-6.763, 8.999, -16.228], [-9.014, 6.745, -16.222], [0.741, 1.486, -16.182], [-0.778, 7.502, -16.18], [-5.974, 6.05, -16.173], [-7.555, 11.948, -16.17], [-2.264, 2.244, -16.119], [-9.777, 9.708, -16.12], [-3.749, 8.289, -16.124], [-0.014, 4.496, -16.102], [-5.242, 9.689, -14.244], [-8.274, 8.285, -14.245], [1.87, 4.872, -14.188], [-1.884, 4.116, -14.188], [-11.774, 9.136, -14.135], [-6.226, 4.376, -14.134], [-9.844, 11.401, -13.664], [-3.638, 6.621, -13.657], [-6.61, 11.46, -12.447], [-6.885, 6.561, -12.439], [-2.255, 2.243, -11.932], [0.322, 2.285, -11.084], [-0.333, 6.717, -11.083], [-4.47, 6.693, -11.005], [-9.029, 11.318, -11.009], [-9.003, 6.754, -10.69], [-0.002, 4.5, -9.367], [-4.458, 4.312, -9.315], [-0.045, 0.192, -9.313], [-9.024, 9.138, -9.194], [-4.484, 8.873, -9.19], [-11.284, 9.007, -7.804], [-6.723, 4.496, -7.804], [-6.755, 9.002, -7.79], [2.243, 4.507, -7.821], [-2.25, 4.494, -7.822], [-6.75, 11.252, -6.324], [-2.25, 6.751, -6.324], [-6.75, 6.751, -6.324], [-11.251, 11.252, -6.324], [-2.25, 2.25, -6.324], [-9.0, 6.751, -4.631], [0.0, 6.751, -4.631], [-4.5, 6.751, -4.631], [-9.0, 11.252, -4.631], [0.0, 2.25, -4.631], [-9.0, 9.002, -2.94], [-4.5, 4.501, -2.94], [-4.5, 9.002, -2.94], [0.0, 0.0, -2.94], [0.0, 4.501, -2.94], [-11.251, 9.002, -1.47], [-6.75, 4.501, -1.47], [-6.75, 9.002, -1.47], [2.25, 4.501, -1.47], [-2.25, 4.501, -1.47], [-6.75, 11.252, 0.0], [-2.25, 6.751, 0.0], [-6.75, 6.751, 0.0], [-11.251, 11.252, 0.0], [-2.25, 2.25, 0.0], [-9.0, 6.751, 1.693], [0.0, 6.751, 1.693], [-4.5, 6.751, 1.693], [-9.0, 11.252, 1.693], [0.0, 2.25, 1.693], [-9.0, 9.002, 3.384], [-4.5, 4.501, 3.384], [-4.5, 9.002, 3.384], [0.0, 0.0, 3.384], [0.0, 4.501, 3.384], [-11.251, 9.002, 4.854], [-6.75, 4.501, 4.854], [-6.75, 9.002, 4.854], [2.25, 4.501, 4.854], [-2.25, 4.501, 4.854], [-6.75, 11.252, 6.324], [-2.25, 6.751, 6.324], [-6.75, 6.751, 6.324], [-11.251, 11.252, 6.324], [-2.25, 2.25, 6.324], [-8.993, 6.72, 8.019], [0.015, 7.035, 8.119], [-4.512, 6.412, 8.087], [-9.036, 11.253, 7.985], [0.015, 2.156, 8.004], [0.016, 4.602, 9.316], [-4.276, 8.748, 9.431], [-9.289, 8.944, 9.647], [4.308, 4.437, 9.73], [-4.499, 4.684, 10.63], [2.094, 4.694, 11.33], [-11.524, 9.253, 11.377], [-2.332, 7.212, 11.394], [-1.418, 3.684, 11.429], [-6.859, 7.074, 11.516], [-5.221, 9.96, 11.544], [-8.45, 10.671, 11.564], [-2.801, 5.166, 13.282], [-3.653, 8.213, 13.383], [-0.571, 7.443, 13.369], [0.225, 4.384, 13.382], [-6.646, 8.91, 13.409], [-2.049, 2.09, 13.366], [3.251, 3.56, 13.408], [-7.245, 11.894, 13.447], [-5.779, 5.863, 13.429], [0.924, 1.4, 13.467], [-8.74, 6.678, 13.488], [-9.628, 9.608, 13.518], [-1.066, 5.645, 15.041], [-3.29, 3.399, 15.056], [-4.037, 6.402, 15.077], [0.698, 6.136, 15.066], [-5.316, 7.653, 15.111], [-0.321, 2.649, 15.096], [-1.816, 8.629, 15.098], [-4.536, 4.638, 15.102], [-2.311, 6.9, 15.105], [1.45, 3.145, 15.114], [-0.818, 0.872, 15.108], [-7.552, 5.388, 15.125], [-8.559, 13.129, 15.128], [-1.556, 3.896, 15.104], [1.95, 4.878, 15.12], [-10.818, 10.891, 15.145], [-8.297, 8.401, 15.16], [-6.062, 10.634, 15.163], [-10.071, 7.882, 15.164], [-4.821, 9.398, 15.169], [-9.051, 11.383, 15.176], [-7.812, 10.149, 15.19], [-11.329, 9.135, 15.19], [-7.044, 7.147, 15.19], [-5.797, 5.889, 16.916], [-2.806, 5.147, 16.892], [-3.552, 8.141, 16.918], [-0.554, 7.393, 16.891], [-2.062, 2.147, 16.899], [0.931, 1.398, 16.928], [-9.563, 9.646, 16.953], [0.186, 4.4, 16.9], [3.185, 3.648, 16.929], [-7.313, 11.896, 16.952], [-8.806, 6.641, 16.944], [-6.553, 8.893, 16.947], [-4.051, 6.39, 18.68], [-1.057, 5.645, 18.671], [-1.801, 8.641, 18.68], [-3.307, 3.394, 18.67], [-0.312, 2.647, 18.68], [-10.814, 10.897, 18.697], [-7.808, 10.144, 18.705], [1.938, 4.897, 18.68], [-8.563, 13.148, 18.697], [-10.057, 7.893, 18.704], [-7.051, 7.139, 18.698], [-4.801, 9.391, 18.698], [-5.3, 7.639, 18.693], [-2.302, 6.892, 18.678], [-7.55, 5.389, 18.693], [-4.552, 4.64, 18.677], [-1.558, 3.895, 18.674], [1.438, 3.147, 18.686], [-9.061, 11.396, 18.703], [0.692, 6.146, 18.673], [-0.813, 0.896, 18.687], [-11.311, 9.146, 18.703], [-8.304, 8.392, 18.703], [-6.054, 10.642, 18.705], [-5.801, 5.893, 20.468], [-2.806, 5.146, 20.463], [-3.551, 8.143, 20.469], [-0.556, 7.396, 20.464], [-2.063, 2.15, 20.463], [0.935, 1.4, 20.47], [-9.56, 9.648, 20.476], [0.187, 4.4, 20.462], [3.186, 3.651, 20.47], [-7.31, 11.899, 20.476], [-8.803, 6.644, 20.475], [-6.553, 8.894, 20.475], [-4.053, 6.394, 22.247], [-1.057, 5.646, 22.246], [-1.803, 8.645, 22.247], [-3.308, 3.395, 22.245], [-0.311, 2.647, 22.243], [-10.812, 10.898, 22.243], [-7.805, 10.146, 22.244], [1.938, 4.897, 22.243], [-8.562, 13.148, 22.244], [-10.055, 7.896, 22.244], [-7.051, 7.144, 22.244], [-4.801, 9.395, 22.245], [-5.3, 7.644, 22.247], [-2.303, 6.894, 22.247], [-7.55, 5.394, 22.247], [-4.554, 4.644, 22.248], [-1.558, 3.895, 22.245], [1.438, 3.146, 22.242], [-9.059, 11.397, 22.243], [0.692, 6.146, 22.245], [-0.811, 0.896, 22.242], [-11.309, 9.147, 22.243], [-8.302, 8.395, 22.245], [-6.052, 10.646, 22.246], [-5.801, 5.898, 24.025], [-2.808, 5.148, 24.024], [-3.552, 8.151, 24.023], [-0.557, 7.399, 24.026], [-2.062, 2.146, 24.02], [0.936, 1.398, 24.013], [-9.558, 9.65, 24.008], [0.187, 4.4, 24.024], [3.183, 3.648, 24.011], [-7.308, 11.901, 24.007], [-8.798, 6.65, 24.012], [-6.551, 8.901, 24.014]]}, "structure_relaxed_in_r2scan": {"lattice_angstrom": [[4.5, 4.501, 0.0], [-13.501, 9.002, 0.0], [-0.54, 2.902, 43.638]], "species": ["B", "B", "B", "B", "B", "B", "B", "B", "B", "B", "B", "B", "B", "B", "B", "B", "B", "B", "B", "B", "B", "B", "B", "B", "Sc", "Sc", "Sc", "Sc", "Sc", "Sc", "Sc", "Sc", "Sc", "Sc", "Sc", "Sc", "Se", "Se", "Se", "Se", "Se", "Se", "Cd", "Cd", "Cd", "Cd", "Cd", "Te", "Te", "Te", "Te", "Te", "Cd", "Cd", "Cd", "Cd", "Cd", "Se", "Se", "Se", "Se", "Se", "Cd", "Cd", "Cd", "Cd", "Cd", "Te", "Te", "Te", "Te", "Te", "Cd", "Cd", "Cd", "Cd", "Cd", "Se", "Se", "Se", "Se", "Se", "Cd", "Cd", "Cd", "Cd", "Cd", "Te", "Te", "Te", "Te", "Te", "Cd", "Cd", "Cd", "Cd", "Cd", "Se", "Se", "Se", "Se", "Se", "Cd", "Cd", "Cd", "Cd", "Cd", "Te", "Te", "Te", "Te", "Te", "Cd", "Cd", "Cd", "Cd", "Cd", "Se", "Se", "Se", "Se", "Se", "Se", "Se", "Sc", "Sc", "Sc", "Sc", "Sc", "Sc", "Sc", "Sc", "Sc", "Sc", "Sc", "Sc", "B", "B", "B", "B", "B", "B", "B", "B", "B", "B", "B", "B", "B", "B", "B", "B", "B", "B", "B", "B", "B", "B", "B", "B", "Sc", "Sc", "Sc", "Sc", "Sc", "Sc", "Sc", "Sc", "Sc", "Sc", "Sc", "Sc", "B", "B", "B", "B", "B", "B", "B", "B", "B", "B", "B", "B", "B", "B", "B", "B", "B", "B", "B", "B", "B", "B", "B", "B", "Sc", "Sc", "Sc", "Sc", "Sc", "Sc", "Sc", "Sc", "Sc", "Sc", "Sc", "Sc", "B", "B", "B", "B", "B", "B", "B", "B", "B", "B", "B", "B", "B", "B", "B", "B", "B", "B", "B", "B", "B", "B", "B", "B", "Sc", "Sc", "Sc", "Sc", "Sc", "Sc", "Sc", "Sc", "Sc", "Sc", "Sc", "Sc"], "cartesian_positions_angstrom": [[-8.519, 8.491, -17.898], [-5.013, 9.5, -17.898], [-9.267, 11.478, -17.881], [-1.765, 3.995, -17.894], [1.734, 4.995, -17.894], [-4.266, 6.514, -17.879], [-11.521, 9.237, -17.875], [-2.01, 8.755, -17.87], [-6.268, 10.738, -17.866], [-7.264, 7.254, -17.868], [-4.766, 4.748, -17.853], [-5.504, 7.756, -17.862], [-8.767, 13.245, -17.853], [-8.028, 10.236, -17.864], [-2.506, 7.005, -17.849], [-11.026, 10.986, -17.847], [-1.018, 0.995, -17.846], [1.234, 3.245, -17.846], [-3.514, 3.495, -17.844], [-1.264, 5.743, -17.846], [-7.755, 5.499, -17.85], [-10.277, 7.992, -17.849], [0.489, 6.236, -17.826], [-0.52, 2.753, -17.828], [-3.039, 5.259, -16.221], [3.009, 3.731, -16.224], [-6.766, 8.996, -16.208], [-9.017, 6.746, -16.198], [0.745, 1.485, -16.174], [-0.777, 7.504, -16.173], [-5.979, 6.016, -16.183], [-7.556, 11.979, -16.183], [-2.266, 2.244, -16.15], [-9.793, 9.701, -16.148], [-3.736, 8.29, -16.146], [-0.014, 4.495, -16.132], [-5.187, 9.63, -14.217], [-8.33, 8.348, -14.216], [1.823, 4.918, -14.217], [-1.842, 4.069, -14.216], [-11.834, 9.121, -14.106], [-6.165, 4.387, -14.1], [-9.793, 11.358, -13.694], [-3.688, 6.642, -13.688], [-6.605, 11.435, -12.507], [-6.89, 6.57, -12.501], [-2.257, 2.246, -11.999], [0.31, 2.287, -11.069], [-0.323, 6.711, -11.067], [-4.493, 6.697, -10.989], [-9.003, 11.306, -10.992], [-9.0, 6.75, -10.705], [-0.004, 4.499, -9.354], [-4.468, 4.321, -9.313], [-0.038, 0.178, -9.311], [-9.017, 9.122, -9.196], [-4.488, 8.881, -9.193], [-11.28, 9.006, -7.784], [-6.724, 4.497, -7.783], [-6.753, 9.002, -7.765], [2.248, 4.505, -7.802], [-2.254, 4.496, -7.801], [-6.75, 11.252, -6.324], [-2.25, 6.751, -6.324], [-6.75, 6.751, -6.324], [-11.251, 11.252, -6.324], [-2.25, 2.25, -6.324], [-9.0, 6.751, -4.631], [0.0, 6.751, -4.631], [-4.5, 6.751, -4.631], [-9.0, 11.252, -4.631], [0.0, 2.25, -4.631], [-9.0, 9.002, -2.94], [-4.5, 4.501, -2.94], [-4.5, 9.002, -2.94], [0.0, 0.0, -2.94], [0.0, 4.501, -2.94], [-11.251, 9.002, -1.47], [-6.75, 4.501, -1.47], [-6.75, 9.002, -1.47], [2.25, 4.501, -1.47], [-2.25, 4.501, -1.47], [-6.75, 11.252, 0.0], [-2.25, 6.751, 0.0], [-6.75, 6.751, 0.0], [-11.251, 11.252, 0.0], [-2.25, 2.25, 0.0], [-9.0, 6.751, 1.693], [0.0, 6.751, 1.693], [-4.5, 6.751, 1.693], [-9.0, 11.252, 1.693], [0.0, 2.25, 1.693], [-9.0, 9.002, 3.384], [-4.5, 4.501, 3.384], [-4.5, 9.002, 3.384], [0.0, 0.0, 3.384], [0.0, 4.501, 3.384], [-11.251, 9.002, 4.854], [-6.75, 4.501, 4.854], [-6.75, 9.002, 4.854], [2.25, 4.501, 4.854], [-2.25, 4.501, 4.854], [-6.75, 11.252, 6.324], [-2.25, 6.751, 6.324], [-6.75, 6.751, 6.324], [-11.251, 11.252, 6.324], [-2.25, 2.25, 6.324], [-8.993, 6.692, 8.024], [0.01, 7.001, 8.077], [-4.51, 6.394, 8.087], [-9.035, 11.19, 7.999], [0.011, 2.149, 8.02], [0.017, 4.604, 9.37], [-4.21, 8.707, 9.498], [-9.222, 8.864, 9.754], [4.313, 4.396, 9.755], [-4.553, 4.84, 10.798], [2.089, 4.72, 11.369], [-11.526, 9.298, 11.374], [-2.318, 7.21, 11.377], [-1.444, 3.703, 11.454], [-6.898, 7.065, 11.497], [-5.24, 9.955, 11.534], [-8.449, 10.7, 11.559], [-2.795, 5.186, 13.338], [-3.616, 8.215, 13.404], [-0.572, 7.441, 13.379], [0.225, 4.384, 13.4], [-6.625, 8.896, 13.433], [-2.035, 2.106, 13.399], [3.242, 3.576, 13.446], [-7.263, 11.916, 13.47], [-5.799, 5.894, 13.466], [0.939, 1.398, 13.481], [-8.752, 6.668, 13.494], [-9.616, 9.626, 13.522], [-1.062, 5.655, 15.056], [-3.296, 3.405, 15.061], [-4.051, 6.415, 15.081], [0.702, 6.148, 15.05], [-5.308, 7.658, 15.128], [-0.318, 2.657, 15.102], [-1.809, 8.645, 15.099], [-4.544, 4.645, 15.103], [-2.303, 6.907, 15.095], [1.45, 3.15, 15.1], [-0.81, 0.882, 15.095], [-7.554, 5.398, 15.123], [-8.557, 13.143, 15.128], [-1.56, 3.904, 15.104], [1.945, 4.891, 15.125], [-10.815, 10.895, 15.141], [-8.301, 8.403, 15.157], [-6.061, 10.64, 15.167], [-10.066, 7.891, 15.15], [-4.822, 9.404, 15.169], [-9.043, 11.387, 15.165], [-7.806, 10.152, 15.192], [-11.316, 9.143, 15.18], [-7.053, 7.155, 15.181], [-5.797, 5.891, 16.912], [-2.803, 5.148, 16.898], [-3.551, 8.145, 16.908], [-0.545, 7.392, 16.885], [-2.06, 2.15, 16.9], [0.931, 1.404, 16.919], [-9.56, 9.641, 16.946], [0.19, 4.406, 16.9], [3.189, 3.649, 16.925], [-7.308, 11.897, 16.949], [-8.804, 6.651, 16.94], [-6.555, 8.896, 16.947], [-4.054, 6.399, 18.67], [-1.058, 5.651, 18.664], [-1.804, 8.647, 18.673], [-3.309, 3.4, 18.661], [-0.312, 2.653, 18.675], [-10.814, 10.901, 18.681], [-7.81, 10.15, 18.701], [1.937, 4.902, 18.686], [-8.563, 13.152, 18.683], [-10.06, 7.9, 18.688], [-7.055, 7.147, 18.694], [-4.806, 9.398, 18.693], [-5.299, 7.641, 18.684], [-2.3, 6.895, 18.67], [-7.549, 5.392, 18.676], [-4.551, 4.641, 18.669], [-1.553, 3.896, 18.67], [1.441, 3.147, 18.67], [-9.057, 11.397, 18.694], [0.696, 6.146, 18.66], [-0.808, 0.896, 18.67], [-11.309, 9.147, 18.699], [-8.302, 8.392, 18.695], [-6.053, 10.643, 18.696], [-5.801, 5.892, 20.454], [-2.804, 5.148, 20.446], [-3.551, 8.147, 20.45], [-0.555, 7.396, 20.447], [-2.058, 2.146, 20.445], [0.939, 1.402, 20.451], [-9.559, 9.648, 20.459], [0.189, 4.4, 20.446], [3.188, 3.648, 20.45], [-7.308, 11.9, 20.46], [-8.802, 6.644, 20.458], [-6.552, 8.892, 20.46], [-4.058, 6.398, 22.228], [-1.059, 5.649, 22.224], [-1.806, 8.65, 22.227], [-3.31, 3.399, 22.214], [-0.312, 2.651, 22.225], [-10.813, 10.9, 22.225], [-7.808, 10.15, 22.224], [1.937, 4.9, 22.229], [-8.562, 13.152, 22.227], [-10.059, 7.9, 22.217], [-7.054, 7.148, 22.23], [-4.805, 9.399, 22.226], [-5.3, 7.642, 22.227], [-2.302, 6.893, 22.216], [-7.549, 5.395, 22.226], [-4.552, 4.644, 22.227], [-1.553, 3.894, 22.228], [1.442, 3.145, 22.224], [-9.055, 11.394, 22.217], [0.695, 6.143, 22.225], [-0.808, 0.894, 22.218], [-11.306, 9.146, 22.224], [-8.3, 8.396, 22.228], [-6.053, 10.645, 22.23], [-5.798, 5.891, 23.998], [-2.804, 5.144, 23.98], [-3.551, 8.147, 23.987], [-0.555, 7.396, 23.982], [-2.06, 2.146, 23.983], [0.942, 1.389, 23.981], [-9.557, 9.648, 23.976], [0.187, 4.4, 23.996], [3.189, 3.643, 23.971], [-7.307, 11.899, 23.972], [-8.802, 6.653, 23.974], [-6.554, 8.904, 23.984]]}}], "notes_on_the_results": {"notes": ["in cell 1 the two interfaces together are rich in the semiconductor's anions, as the search could choose among a face's endings and add atoms; a real contact with fewer to draw on could have another barrier", "at electron barriers under 0.14 eV the Fermi level is inside r²SCAN's own conduction band, whose electrons may hold the barrier up", "the search could add or remove atoms at the chemical potentials given, as if from a reservoir, and the interface energy includes what that gained; had the two crystals been their only source, with pure elements left over or the alloy's proportions shifted, the same cells would give 2.09 J/m², or less if those elements reacted in turn", "along (001) this ordered alloy is a stack of pure planes, and the search tried only three of each face's four endings, so which parent compound's layer meets the contact, and a surplus of up to a plane, may come from that limit or from only a slight preference"]}, "run_times": ["structure search with the learned potential PET-MAD, 2 runs (90 to 244 atoms): 551 to 1,087 s each on 16 vCPUs (AMD EPYC).", "r²SCAN relaxation in our DFT code (244 atoms): 195 s on 60 vCPUs (Intel Xeon).", "r²SCAN single point in our DFT code (244 atoms): 679 s on 60 vCPUs (AMD EPYC)."]}